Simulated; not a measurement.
{"formula": "CsF", "space_group": "Fm-3m", "property": "phonon spectrum", "method": {"name": "harmonic phonons by finite displacements in r²SCAN", "program": "The DFT code for the forces and phonopy 4.13 for the interpolation, with our own scripts for the force constants and sums", "known_error": "In our tests of r²SCAN on insulators without moments, the highest optical frequency at Γ, without any longitudinal shift, was typically 1.3% from the measured one (91 crystals) and the entropy at 298 K 1.2% (62), with nine in ten within about 6 and 4%, but one soft polar mode was 30% too low."}, "notes": ["The force constants are from frozen waves at 11 distinct wavevectors, on a superlattice that is at least 20 Å across.", "The LO–TO splitting is from Born charges and ε∞ found by perturbation theory with r²SCAN.", "The optical frequencies at Γ are without the shift of the longitudinal modes.", "The sums over the modes are given whether or not the crystal survives to each temperature, and leave out anharmonicity and thermal expansion.", "An instability between the calculated wavevectors could be missed, as could a weak one to a uniform strain.", "The Debye temperature is that of a Debye spectrum with the same mean frequency, and can lie far from the usual one, which rests on the sound waves.", "The dispersion's lines are in the reciprocal axes of the conventional cell, and run from Γ up to the wave that doubles the primitive cell. A point with * is interpolated, which is least sure for the lowest branches, and can make a real mode imaginary. At ζ = 0 the longitudinal modes have their shift for that direction.", "The remaining notes are on the crystal's structure and ground state.", "The gap of a halide in r²SCAN is typically 25 to 35% too narrow, by our tests."], "structure": {"cell": {"a": 6.012}, "sites": [["Cs", "4a", 0, 0, 0], ["F", "4b", 0.5, 0.5, 0.5]], "relaxed_in": "r²SCAN", "starting_structure": "a measured one from the Crystallography Open Database"}, "values": {"has_imaginary_modes": false, "highest_frequency_cm-1": 238, "optical_frequencies_at_gamma_cm-1": [124, 124, 124], "highest_longitudinal_frequency_at_gamma_cm-1": 238, "frequencies_at_zone_boundary_cm-1": {"X": [40, 40, 74, 128, 128, 136], "L": [49, 49, 91, 143, 143, 224]}, "dispersion_cm-1": {"(ζ, 0, 0)": {"ζ = 0": [0, 0, 0, 124, 124, 238], "ζ = 1/4*": [16, 16, 43, 125, 125, 232], "ζ = 1/2": [30, 30, 72, 127, 127, 199], "ζ = 3/4*": [37, 37, 80, 128, 128, 157], "ζ = 1": [40, 40, 74, 128, 128, 136]}, "(ζ, ζ, 0)": {"ζ = 0": [0, 0, 0, 124, 124, 238], "ζ = 1/4": [25, 34, 52, 127, 132, 230], "ζ = 1/2": [49, 49, 80, 132, 141, 205], "ζ = 3/4": [48, 67, 68, 135, 135, 162], "ζ = 1": [40, 40, 74, 128, 128, 136]}, "(ζ, ζ, ζ)": {"ζ = 0": [0, 0, 0, 124, 124, 238], "ζ = 1/8*": [20, 20, 33, 127, 127, 235], "ζ = 1/4*": [36, 36, 62, 133, 133, 231], "ζ = 3/8*": [46, 46, 83, 140, 140, 227], "ζ = 1/2": [49, 49, 91, 143, 143, 224]}}, "density_of_states": {"bin_width_cm-1": 20, "percent_of_modes": [1, 6, 25, 14, 3, 0, 28, 7, 4, 4, 4, 3]}, "mean_frequency_cm-1": 105, "mean_frequency_by_element_cm-1": {"Cs": 61, "F": 150}, "debye_temperature_of_the_mean_frequency_K": 202, "widest_gap_cm-1": 33, "branch_groups": [{"branches": 3, "range_cm-1": [0, 91], "kinetic_energy_percent": {"Cs": 95}}, {"branches": 3, "range_cm-1": [124, 238], "kinetic_energy_percent": {"F": 95}}], "zero_point_energy_meV_per_atom": 19.6, "vibrational_free_energy_meV_per_atom": {"50 K": 18, "100 K": 10, "200 K": -21, "298 K": -63, "600 K": -237, "1000 K": -528}, "vibrational_entropy_J_per_K_mol_atoms": {"50 K": 9.4, "100 K": 21.2, "200 K": 36.5, "298 K": 46.1, "600 K": 63.3, "1000 K": 76.0}, "isochoric_heat_capacity_J_per_K_mol_atoms": {"50 K": 13.2, "100 K": 20.2, "200 K": 23.5, "298 K": 24.3, "600 K": 24.8, "1000 K": 24.9}, "isochoric_specific_heat_at_298_K_J_per_g_K": 0.32, "mean_on_site_force_constant_N_per_m": {"Cs": 34, "F": 27}, "rms_displacement_along_one_axis_at_298_K_Å": {"Cs": 0.154, "F": 0.171}, "rms_displacement_along_one_axis_at_0_K_Å": {"Cs": 0.049, "F": 0.081}}, "measured": ["The measured heat capacity is 25.55 J/(K·mol of atoms), at 298 K, from a thermochemical table (quoted by the CRC Handbook of Chemistry and Physics, 2000).", "The measured standard entropy is 46.4 J/(K·mol of atoms), at 298 K, from a thermochemical table (quoted by the CRC Handbook of Chemistry and Physics, 2000).", "The measured highest infrared-active phonon that isn't an LO mode is 127 ± 2 cm⁻¹, by far-infrared transmission, on a film (Fuller, thesis, 1965).", "A measured heat capacity is at constant pressure, and so tends to lie above one at constant volume. It also includes any share of the spins and of the conduction electrons.", "A measured entropy includes any share of the spins and of the conduction electrons, and what expansion adds, which a value at a fixed volume leaves out.", "A measured frequency includes anharmonicity, which a harmonic one leaves out, and a mode that the measurement doesn't see can lie higher.", "Measured: Debye temperature 245 K (from measurements near half the Debye temperature).", "Measured: Debye temperature 245 K.", "Measured: heat capacity 52 J/(mol K) (B1, 298.15 K).", "Measured: heat capacity 12.1 cal/(mol K) (298 K).", "Measured: heat capacity 51.1 J/(mol K) (298 K).", "Measured: standard entropy 93 J/(mol K) (298 K).", "Measured: zone-centre LO phonon 245 cm⁻¹ (rock salt)."], "ground_state": {"method": "r²SCAN", "program": "dft", "energy_above_hull_meV_per_atom": 0, "magnetic_order": "none"}, "notes_on_the_results": {"notes": ["The zone's boundary is listed only where a wave doubles the cell. The softest mode there has 87% of its kinetic energy on Cs and 13% on F, and moves the atoms mostly across the wavevector."]}, "run_times": {"this_property": ["r²SCAN single point, 17 runs: from 6 s (2 atoms, 256 k-points) to 25 s (16 atoms, 32 k-points) on 4 vCPUs (AMD EPYC), summing to 4.7 min.", "r²SCAN DFPT permittivity and Born charges with their ground state (2 atoms, 6×6×6 k-mesh, further k-points of its own for the field's response): 6 s on 4 vCPUs (AMD EPYC).", "phonopy, phonon spectrum and thermal properties from given force constants (2 atoms): 1 s on 4 vCPUs (Intel Xeon).", "phonopy, phonon density of states from given force constants (2 atoms): 3 s on 4 vCPUs (Intel Xeon).", "phonopy, phonon dispersion from given force constants (2 atoms): 2 s on 4 vCPUs (Intel Xeon).", "Together these used 20 vCPU-minutes."]}}